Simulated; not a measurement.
{"formula": "Pt2SbAs", "space_group": "P3m1", "property": "Mössbauer parameters", "of": {"nucleus": "121Sb"}, "method": {"name": "r²SCAN", "program": "dft", "known_error": "In our tests its isomer shifts missed 16 measured ones by 0.5 mm/s on average, and its quadrupole couplings missed 83 measured ones of various elements, three of them Sb's, by 10% in the median."}, "notes": ["The parameters are for atoms at rest. Velocities are for the γ ray of 37.13 keV. The coupling is eQVzz, for the ground level's tabulated quadrupole moment Q of −543 mb (Stone, IAEA, INDC(NDS)-0833, 2021).", "The isomer shift is against InSb, from the density at the nucleus by a straight line that is fitted to the measured shifts of 16 sites. In our tests that line put InSb itself at +0.47 mm/s, and not at zero. How well it ranks similar crystals hasn't been tested.", "Spin–orbit coupling is left out, which can move the gradients at and beside Pt and Sb. In our tests it moved some heavy elements' by next to nothing, and Bi's in Bi₂Se₃ by over half."], "structure": {"cell": {"a": 3.961, "c": 6.316}, "sites": [["Pt", "1a", 0, 0, 0], ["Pt", "1b", "1/3", "2/3", 0.2501], ["Sb", "1c", "2/3", "1/3", 0.4361], ["As", "1c", "2/3", "1/3", 0.8672]], "relaxed_in": "r²SCAN", "starting_structure": "a calculated one from the Alexandria database"}, "values": {"sites": {"Sb": {"isomer_shift_mm_per_s": -0.69, "quadrupole_coupling_mm_per_s": -4.81, "Vzz_1e21_V_per_m2": 11.0, "asymmetry": 0, "Vzz_axis": "along c (towards a neighbouring As)"}}}, "ground_state": {"method": "r²SCAN", "program": "dft", "energy_above_hull_meV_per_atom": 95, "magnetic_order": "none"}, "notes_on_the_results": {"notes": ["By Löwdin's projections, Sb's valence shell holds 1.71 s and 3.12 p electrons, of which the p orbital along the axis of Vzz holds 0.95 electrons, and the two across it 1.08 each on average. These counts move charge from anions to cations, so they compare only between sites with like neighbours, and to about 0.03 electron. In our tests an imbalance of under 0.2 electron followed the gradient poorly. In a few test crystals an s electron was worth about −19 mm/s of shift, and a p electron +1."]}, "run_times": {"this_property": ["r²SCAN single point with electric field gradients, 2 runs (4 atoms): 11 s (5,616 k-points) and 18 s (14,112 k-points) on 16 vCPUs (AMD EPYC).", "r²SCAN single point (4 atoms, 3,087 k-points): 33 s on 4 vCPUs (AMD EPYC).", "Together these used 9.9 vCPU-minutes."]}}